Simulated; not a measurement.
{"formula": "Bi2ScAlO6", "space_group": "P2_1/c", "property": "band gap under pressure", "method": {"name": "r²SCAN, from cells of slightly less and more volume with the shape and atoms relaxed, at 0 K", "program": "dft", "known_error": "In our tests of r²SCAN on nine mostly stiff crystals without moments, the gap's dE/d ln V was on average 1.0 eV from the measured one and its dE/dP 7 meV per GPa, though a soft crystal's error per GPa can be many times that."}, "notes": ["The slopes leave out spin–orbit coupling, which can change them.", "The remaining notes are on the crystal's structure and ground state.", "With spin–orbit coupling a gap in r²SCAN is usually too narrow, so it needn't be nearer the real one than the gap without."], "caution": "Some of these results are doubtful; see the notes after them.", "structure": {"cell": {"a": 5.446, "b": 5.612, "c": 9.506, "beta": 124.83}, "sites": [["Bi", "4e", 0.2433, 0.0428, 0.7508], ["Sc", "2a", 0, 0, 0], ["Al", "2d", 0.5, 0, 0.5], ["O", "4e", 0.1676, 0.1923, 0.4555], ["O", "4e", 0.2693, 0.7126, 0.456], ["O", "4e", 0.3513, 0.0238, 0.2615]], "relaxed_in": "r²SCAN", "starting_structure": "a calculated one from the Alexandria database"}, "values": {"gap_slope_with_pressure_meV_per_GPa": 7.3, "gap_slope_with_log_volume_eV": -1.32, "least_direct_gap_slope_with_log_volume_eV": -0.97, "hydrostatic_bulk_modulus_GPa": 181}, "ground_state": {"method": "r²SCAN", "program": "dft", "energy_above_hull_meV_per_atom": 65, "band_gap_eV": 3.11, "band_gap_with_spin_orbit_eV": 2.53, "magnetic_order": "none"}, "notes_on_the_results": {"notes": ["With 2% less and more volume (steps of 0.02 in ln V), and the shape and atoms relaxed, the pressure changes by +3.78 and −3.47 GPa, which is a bulk modulus of 181 GPa. Each 1% of volume changes a by 0.27%, b by 0.39% and c by 0.32%, and the angles too.", "The r²SCAN gap changes by +25 meV when squeezed and by −27 meV when stretched, so dE/d ln V is −1.32 eV and dE/dP is 7.3 meV per GPa.", "The least direct gap changes by +18 meV when squeezed and by −21 meV when stretched, so its dE/d ln V is −0.97 eV and its dE/dP is 5.4 meV per GPa.", "A slope of under 1 eV in the volume is within the method's error, so even its sign is unsure.", "The remaining notes are on the crystal's structure and ground state.", "Without spin–orbit coupling, a wide gap in r²SCAN of an oxide of Bi is typically within about 10% of the measured edge of absorption."]}, "run_times": {"this_property": ["r²SCAN relaxation in a fixed cell, 7 runs (20 atoms, 168 k-points): from 11 s (1 step) to 29 s (4 steps) on 16 vCPUs, summing to 2.7 min.", "r²SCAN single point with band energies, 3 runs (20 atoms, 36 k-points): from 7 s (bands at 68 k-points) to 8 s (bands at 48 k-points) on 16 vCPUs (AMD EPYC), summing to 23 s.", "Together these used 50 vCPU-minutes."]}}